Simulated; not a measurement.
{"formula": "LaSi3", "space_group": "P6_3/mmc", "property": "relaxed structure and formation energy", "method": {"name": "r²SCAN", "program": "dft", "known_error": "On alloys and other crystals with few anions or none in our tests, it missed measured formation enthalpies by 0.05 eV per atom and volumes by 1.5% on average. Its competing phases and elements may have used any of our builds. Put on one zero, their energies agreed within 0.13 meV per atom in nine of ten, but about one magnetic run in fifty ended in another state."}, "notes": ["A learned potential took the relaxation's first steps, and DFT finished it. No distortion of lower symmetry was looked for, except any that an order of spins or orbitals brings, so the crystal may be unstable against one.", "The hull is built from a list of measured and predicted phases of these elements, in the same method. Most of those were relaxed by a learned potential and then loosely by DFT, which in a few left the potential's cell as it was.", "The states at the Fermi level are averaged over about 0.1 eV.", "The formation energy is relative to double hcp La and diamond Si.", "Our list of phases has no other structure of this formula, so none was compared."], "structure": {"cell": {"a": 6.343, "c": 4.554}, "sites": [["La", "2c", "1/3", "2/3", 0.25], ["Si", "6h", 0.8693, 0.7386, 0.25]], "relaxed_in": "r²SCAN", "before_relaxation": {"source": "a calculated one from the Alexandria database", "space_group": "P6_3/mmc", "cell": {"a": 6.305, "c": 4.594}, "sites": [["La", "2c", "1/3", "2/3", 0.25], ["Si", "6h", 0.8674, 0.7348, 0.25]]}}, "values": {"formation_energy_eV_per_atom": -0.386, "energy_above_hull_meV_per_atom": 143, "cohesive_energy_eV_per_atom": 4.87, "band_gap_eV": 0.0, "states_at_fermi_level_per_eV_per_atom": 0.34, "unenhanced_sommerfeld_coefficient_mJ_per_K2_per_mol_of_atoms": 0.79, "density_g_per_cm3": 4.67, "volume_Å3_per_atom": 19.84, "magnetic_order": "none", "dimensions_of_bonding": 3, "is_polar": false, "nearest_neighbours_Å": {"Si–Si": 2.49, "La–Si": 3.18}, "neighbours": {"La": "12 Si (6 at 3.18 and 6 at 3.20 Å) [distorted anticuboctahedron]", "Si": "6 Si (2 at 2.49 and 4 at 2.69 Å) and 4 La (2 at 3.18 and 2 at 3.20 Å)"}, "lowest_mixture_of_other_formulas": [{"formula": "LaSi2", "space_group": "I4_1/amd", "share_of_atoms": 0.75, "formation_energy_eV_per_atom": -0.705, "structure_is_from": "the Materials Project"}, {"formula": "Si", "share_of_atoms": 0.25}], "energy_above_that_mixture_meV_per_atom": 143}, "notes_on_the_results": {"notes": ["The relaxed crystal is itself among the listed phases, one built by analogy with a form of PmSi₃.", "No moments survive from a start with parallel spins."]}, "run_times": {"relaxation_and_ground_state": ["The learned potential PET-MAD, first guess at the structure, which DFT may not use (8 atoms): 14 s on 4 vCPUs (AMD EPYC).", "r²SCAN single point, 4 runs (8 atoms): from 7 s (288 k-points, light settings) to 13 s (704 k-points) on 4 vCPUs (Intel Xeon), summing to 39 s.", "r²SCAN relaxation (8 atoms, 288 k-points, 6 steps): 17 s on 4 vCPUs (Intel Xeon).", "r²SCAN relaxation (8 atoms, 704 k-points, 5 steps): 10 s on 16 vCPUs (Intel Xeon).", "r²SCAN single point with band energies (8 atoms, 324 k-points, bands at 152 k-points): 24 s on 4 vCPUs (Intel Xeon).", "Together these used 8.9 vCPU-minutes."]}}